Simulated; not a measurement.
{"formula": "Cs3CoF5", "space_group": "I4/mcm", "property": "relaxed structure and formation energy", "method": {"name": "r²SCAN+U (U = 2.3 eV on Co)", "program": "dft", "known_error": "On oxides and halides with a U in our tests, it missed measured formation enthalpies by 0.03 eV per atom and volumes by 1% on average. Its competing phases and elements may have used any of our builds. Put on one zero, their energies agreed within 0.13 meV per atom in nine of ten, but about one magnetic run in fifty ended in another state."}, "notes": ["A learned potential took the relaxation's first steps, and DFT finished it. No distortion of lower symmetry was looked for, except any that an order of spins or orbitals brings, so the crystal may be unstable against one.", "The hull is built from a list of measured and predicted phases of these elements, in the same method. Most of those were relaxed by a learned potential and then loosely by DFT, which in a few left the potential's cell as it was.", "The energies of the metals with a U, and of O₂, F₂ and Cl₂, each have a shift that is fitted to measured formation enthalpies.", "In our tests on fluorides of Cr and Co, the method favoured the metal's higher valence by about 0.2 eV per metal atom, which bears on the energy above the hull.", "A label such as Cs1 counts that element's sites, in the structure's order.", "The formation energy is relative to bcc Cs, Co's fitted energy and F₂'s fitted energy.", "Our list of phases has no other structure of this formula, so none was compared.", "In our tests on five chlorides and bromides, the gap in r²SCAN with a U was up to 1.5 eV too narrow. We have tested no fluoride, whose gap may be several eV too narrow.", "r²SCAN+U can choose the wrong magnetic order, or give one to a crystal that really has none."], "caution": "Some of these results are doubtful; see the notes after them.", "values": {"formation_energy_eV_per_atom": -2.732, "energy_above_hull_meV_per_atom": 37, "band_gap_eV": 4.31, "gap_is_direct": false, "least_direct_gap_eV": 4.34, "density_g_per_cm3": 4.57, "volume_Å3_per_atom": 22.33, "magnetic_order": "ferromagnetic", "kind_of_order_is_decided_in_this_method": false, "net_moment_μB_per_formula_unit": 3.0, "dimensions_of_bonding": 3, "is_polar": false, "nearest_neighbours_Å": {"Co–F": 1.92, "Cs–F": 2.93}, "neighbours": {"Cs1": "10 F (2 at 3.18 and 8 at 3.30 Å)", "Cs2": "8 F (4 at 2.93 and 4 at 3.21 Å)", "Co": "4 F at 1.92 Å [CoF₄ tetrahedron, angles 105 to 112°]", "F1": "6 Cs (4 at 2.93 and 2 at 3.18 Å)", "F2": "1 Co at 1.92 Å and 5 Cs (1 at 2.93, 2 at 3.21 and 2 at 3.30 Å)"}, "shortest_distances_of_other_pairs_Å": {"Cs–Co": 3.74, "Cs–Cs": 3.95}, "lowest_mixture_of_other_formulas": [{"formula": "Cs2CoF4", "space_group": "I4/mmm", "share_of_atoms": 0.778, "formation_energy_eV_per_atom": -2.742, "structure_is_by_analogy": true}, {"formula": "CsF", "space_group": "Fm-3m", "share_of_atoms": 0.222, "formation_energy_eV_per_atom": -2.867, "structure_is_from": "the Materials Project"}], "energy_above_that_mixture_meV_per_atom": 37}, "structure": {"cell": {"a": 7.948, "c": 12.728}, "sites": [["Cs", "4a", 0, 0, 0.25], ["Cs", "8h", 0.1756, 0.6756, 0], ["Co", "4b", 0, 0.5, 0.25], ["F", "4c", 0, 0, 0], ["F", "16l", 0.1356, 0.6356, 0.3411]], "relaxed_in": "r²SCAN+U (U = 2.3 eV on Co)", "before_relaxation": {"source": "a calculated one from the Alexandria database", "space_group": "I4/mcm", "cell": {"a": 8.13, "c": 12.916}, "sites": [["Cs", "4a", 0, 0, 0.25], ["Cs", "8h", 0.1796, 0.6796, 0], ["Co", "4b", 0, 0.5, 0.25], ["F", "4c", 0, 0, 0], ["F", "16l", 0.1328, 0.6328, 0.3418]]}}, "notes_on_the_results": {"notes": ["The lowest orders that were compared lie within 1 meV per magnetic atom of each other, so in this method the crystal would order only below about 10 K, if at all, unless other pairs of spins couple more strongly.", "The relaxed crystal is itself among the listed phases, one from Alexandria.", "The magnetic order is undecided, since the lowest states are too close to rank with confidence.", "The gap depends on the order: in r²SCAN+U and on the same k-points, another state, with opposed spins and no net moment, has a gap that is 0.10 eV wider.", "Occupations of the d shells' natural orbitals, out of 1 for each spin, with U = 2.3 eV on Co: Co, majority 1.00 × 3, 0.99 × 2 and minority 1.00 × 2, 0.09 × 2, 0.08.", "The electrons with a U may settle in several states, and this is the lowest that a search found in this cell.", "The band gap runs from the top of the valence bands at Γ in the minority spin to the bottom of the conduction bands at Γ in the other. The least direct gap within one spin lies at the zone-boundary point k = (0, 0, 1). Here k is in the reciprocal axes of the conventional cell."]}, "run_times": {"relaxation_and_ground_state": ["The learned potential PET-OMat, first guess at the structure, which DFT may not use (18 atoms): 16 s on 4 vCPUs (AMD EPYC).", "r²SCAN+U single point, 11 runs (spin-polarised): from 11 s (18 atoms, 32 k-points, light settings) to 52 s (18 atoms, 3×3×3 k-mesh, light settings) on 4 vCPUs, summing to 4.5 min.", "r²SCAN+U single point, 5 runs (spin-polarised): from 10 s (36 atoms, 16 k-points, light settings) to 22 s (18 atoms, 5×5×5 k-mesh) on 16 vCPUs, summing to 89 s.", "r²SCAN+U search for the lowest filling of the orbitals, 2 runs (18 atoms, 2×2×2 k-mesh, spin-polarised, light settings): 15 to 35 s each on 4 vCPUs.", "r²SCAN+U relaxation (18 atoms, 3×3×3 k-mesh, spin-polarised, 5 steps): 19 s on 16 vCPUs (Intel Xeon).", "r²SCAN+U single point (18 atoms, 3×3×3 k-mesh, light settings): 10 s on 4 vCPUs (Intel Xeon).", "r²SCAN+U single point with band energies, 2 runs (18 atoms, 5×5×5 k-mesh, spin-polarised): 12 s (bands at 22 k-points) and 20 s (bands at 17 k-points) on 16 vCPUs.", "Together these used 61 vCPU-minutes."]}}